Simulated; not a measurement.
{"guest": "S", "face": "NiAl(110)", "about": "S in place of Al, from the face inwards. That bears on whether it gathers at the face of a growing film of NiAl, or is buried in it. The face was cut from the crystal with a = 2.88 Å, with Al and Ni outermost.", "method": "Plane-wave PAW DFT in VASP 6.6.1, with its usual datasets at 450 eV. rev-vdW-DF2 made the structures, from the proposals of the learned potential PET-MAD. RPBE, BEEF-vdW and r²SCAN+rVV10 are single points on those, with all lengths scaled to each one's own lattice. The face is an ideal one, in a small cell with no other defect, and energies are electronic unless they say otherwise. The slab is Al36Ni36, 10.3 Å thick with its lowest 24 atoms held, in a cell of 0.70 nm² by 23.7 Å. Its k-mesh is 3×3 for structures and 4×4 shifted for energies, which are extrapolated from a Gaussian smearing of 0.2 eV, and have a dipole correction. The slab's runs have no spin, and each state was tested for a magnet from one start in rev-vdW-DF2. Against rev-vdW-DF2's, lengths are +1.3% in RPBE, +0.7% in BEEF-vdW, -0.7% in r²SCAN+rVV10. The guest is counted from H2S less H2, in the gas, and the atom that it replaces from solid Al, which needn't be in equilibrium with this compound.", "search": "One Al atom was replaced in each of 3 of its planes. At each site, PET-MAD relaxed 32 starts up to 1.5 Å off the site, and DFT the lowest one or two that stayed within 2.4 Å of it and left the other atoms on theirs. Any structure in which whole planes of the film had slid was set aside, even if lower, since these values are for the unfaulted film. The guest may be lower between the atoms, on top of the face, or where a neighbour has filled the site, none of which is sought here, and nor is any barrier.", "known_errors": ["Our check against measurements, mostly quoted ones, had only lone atoms in pure metals, with no halogen and only two on a lattice site. It added the interstitials' zero-point energies. For the deepest H's energy against the enthalpy of solution in the bulk, in 14 cases (H), rev-vdW-DF2 was off by a mean 0.11 eV (24% of their mean size), and by 21% in the changes between them, which met our mark. The first figure is 42% in RPBE, 52% in BEEF-vdW and 23% in r²SCAN+rVV10. For the face's state against the deepest, beside the enthalpy of segregation, in 15 cases (C, S, Si and H), rev-vdW-DF2 was off by a mean 0.29 eV (23% of their mean size), and by 56% in the changes between them, which missed our mark. The first figure is 25% in RPBE, 25% in BEEF-vdW and 30% in r²SCAN+rVV10. Those on a lattice site were off by 0.70 eV (50%) and 0.75 eV (79%), against measurements that we had marked beforehand as weak.", "In random samples, the differences between a case's states and tops moved by a mean 0.01 eV (1% of their mean size) and at most 0.10 eV, in 174 cases, with two more k-points each way in rev-vdW-DF2. Lone atoms' formation energies then moved by a mean 0.01 eV (1% of their mean size) and at most 0.14 eV, in 171 cases. The Bader charges' grid wasn't tested.", "Our DFT code, a second code with its own datasets, differed on the energies between states and tops by a mean 0.02 eV (1% of their mean size) and at most 0.14 eV, in 122 cases, and in r²SCAN+rVV10 by a mean 0.02 eV (1% of their mean size) and at most 0.15 eV, in 122 cases. It didn't repeat the formation energies.", "On lattice sites, a larger slab moved those differences in rev-vdW-DF2 by a mean 0.11 eV (13% of their mean size) and at most 0.53 eV, in 18 cases, and the formation energies by a mean 0.09 eV (5% of their mean size) and at most 0.59 eV, in 20 cases.", "Between the atoms, a larger slab moved those differences in rev-vdW-DF2 by a mean 0.08 eV (4% of their mean size) and at most 0.37 eV, in 9 cases, and the formation energies by a mean 0.05 eV (4% of their mean size) and at most 0.20 eV, in 9 cases.", "With three times the starts, on the same potential, 1 of 119 states and 1 of 15 tops were new or over 0.05 eV lower."], "sites": [{"site_under_the_outermost_atoms_Å": 0.0, "the_guest_lies": "beside or over the vacancy, rather than in it", "formation_energy_eV": {"rev-vdW-DF2": 0.54, "RPBE": 0.94, "BEEF-vdW": 0.63, "r²SCAN+rVV10": 0.72, "range": "0.40 eV, 57% of their mean size", "signs": "agree"}, "energy_over_that_at_4.2_Å_eV": {"rev-vdW-DF2": -1.72, "RPBE": -1.91, "BEEF-vdW": -1.94, "r²SCAN+rVV10": -2.09, "range": "0.37 eV, 19% of their mean size", "signs": "agree"}, "in_rev-vdW-DF2": {"move_off_the_site_Å": 1.06, "height_over_the_clean_face's_outermost_atoms_Å": 0.58, "nearest_neighbours_Å": {"Ni": [2.22, 2.23, 2.65], "Al": [2.29]}, "bader_charge_e": -0.9, "largest_move_of_a_film_atom_Å": 0.23, "it_and_its_neighbours_Å": "S 0.00 0.00 0.58; Ni 1.74 1.14 -0.21; Ni -2.07 -0.20 -0.21; Al -0.76 2.09 0.02; Ni -0.17 0.45 -2.03"}}, {"site_under_the_outermost_atoms_Å": 2.1, "the_guest_lies": "in the site", "formation_energy_eV": {"rev-vdW-DF2": 1.94, "RPBE": 2.55, "BEEF-vdW": 2.3, "r²SCAN+rVV10": 2.42, "range": "0.61 eV, 26% of their mean size", "signs": "agree"}, "energy_over_that_at_4.2_Å_eV": {"rev-vdW-DF2": -0.31, "RPBE": -0.29, "BEEF-vdW": -0.28, "r²SCAN+rVV10": -0.39, "range": "0.11 eV, 35% of their mean size", "signs": "agree"}, "in_rev-vdW-DF2": {"move_off_the_site_Å": 0.43, "height_over_the_clean_face's_outermost_atoms_Å": -1.7, "nearest_neighbours_Å": {"Ni": [2.17, 2.17, 2.45, 2.45, 2.46, 2.46]}, "bader_charge_e": -0.68, "largest_move_of_a_film_atom_Å": 0.15, "it_and_its_neighbours_Å": "S 0.00 0.00 -1.70; Ni 0.51 -1.47 -0.18; Ni -0.52 1.47 -0.18; Ni 1.40 1.97 -2.11; Ni -1.40 -1.97 -2.11; Ni 2.33 -0.66 -2.11; Ni -2.33 0.66 -2.11"}}, {"site_under_the_outermost_atoms_Å": 4.2, "the_guest_lies": "in the site", "formation_energy_eV": {"rev-vdW-DF2": 2.26, "RPBE": 2.84, "BEEF-vdW": 2.57, "r²SCAN+rVV10": 2.81, "range": "0.58 eV, 22% of their mean size", "signs": "agree"}, "in_rev-vdW-DF2": {"move_off_the_site_Å": 0.21, "height_over_the_clean_face's_outermost_atoms_Å": -3.98, "nearest_neighbours_Å": {"Ni": [2.31, 2.32, 2.4, 2.41, 2.58, 2.59, 2.7, 2.71], "Al": [2.77]}, "bader_charge_e": -0.68, "largest_move_of_a_film_atom_Å": 0.09, "it_and_its_neighbours_Å": "S 0.00 0.00 -3.98; Ni 0.56 -1.31 -2.15; Ni -0.39 1.37 -2.15; Ni -1.35 -1.99 -4.14; Ni -2.30 0.70 -4.14; Ni 2.50 -0.65 -4.15; Ni 1.53 2.08 -4.14; Ni 0.57 -1.35 -6.24; Ni -0.41 1.42 -6.24; Al -1.88 -0.67 -2.05"}}], "run_times": ["rev-vdW-DF2 single points on a crystal at several volumes in VASP, 2 runs (1 to 2 atoms): 364 to 381 s each on 16 vCPUs (AMD EPYC).", "RPBE single points on a crystal at several volumes in VASP, 2 runs (1 to 2 atoms): 19 to 28 s each on 16 vCPUs (AMD EPYC).", "BEEF-vdW single points on a crystal at several volumes in VASP, 2 runs (1 to 2 atoms): 347 to 385 s each on 16 vCPUs (AMD EPYC).", "r²SCAN+rVV10 single points on a crystal at several volumes in VASP, 2 runs (1 to 2 atoms): 86 to 100 s each on 16 vCPUs (AMD EPYC).", "a search with the learned potential PET-MAD, 4 runs (72 atoms): 53 to 65 s each on 16 vCPUs (AMD EPYC).", "rev-vdW-DF2 relaxation of a slab in VASP, with the learned potential PET-MAD choosing the steps, 6 runs (72 atoms): 509 to 852 s each on 16 vCPUs (AMD EPYC, Intel Xeon).", "rev-vdW-DF2 single point on a slab in VASP, with Bader's charges by critic2, 4 runs (72 atoms): 453 to 531 s each on 16 vCPUs (AMD EPYC, Intel Xeon).", "RPBE, BEEF-vdW and r²SCAN+rVV10 single points on a slab in VASP, 4 runs (72 atoms): 1,919 to 4,587 s each on 16 vCPUs (AMD EPYC, Intel Xeon).", "rev-vdW-DF2 test for spin in VASP, 4 runs (72 atoms): 1,270 to 2,370 s each on 16 vCPUs (AMD EPYC).", "rev-vdW-DF2 relaxation of a molecule, and its single points in four functionals, in VASP, 2 runs (2 to 3 atoms): 132 to 206 s each on 16 vCPUs (AMD EPYC)."]}